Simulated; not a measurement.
{"step": "SiHI2* → SiI2* + H*", "face": "CoSi₂(111)", "about": "Part of a network of reactions for the thermal atomic layer deposition of CoSi2 on itself. The slab was cut from the crystal at rev-vdW-DF2's lattice (a = 5.349 Å), and is 10.7 Å thick, with its lowest 50% of atoms held and Si outermost. In rev-vdW-DF2 it had the lowest surface energy of 18 endings of 9 low-index faces that aren't polar, each in its smallest cell, at chemical potentials midway between those of the film's equilibria with its two neighbouring solids. In rev-vdW-DF2's tests of this slab with Cl, CO and an adatom, a finer k-mesh than the energies' moved an energy of adsorption by up to 0.02 eV (1.6%), a wider cell (where the site was the same) by 0.01 eV (1.2%), and more held layers by 0.09 eV (7.5%), where the percentages are of those energies' mean size.", "method": "Plane-wave PAW DFT in our DFT code. rev-vdW-DF2 made the structures and vibrations, from starts that learned potentials proposed, and r²SCAN+rVV10, optB88-vdW and RPBE are single points on those structures. optB88-vdW is close kin to rev-vdW-DF2, so their agreement shows little, and RPBE has no dispersion, so it binds large fragments too weakly. A star marks what is adsorbed. Each fragment is alone in its cell on a clean face, where a film that grows is crowded and rough. Energies are electronic, with no zero-point energy unless they say so. The slab is Co36Si72, with its lowest 54 atoms held, in a cell of 1.12 nm² by 27.5 Å, with a dipole correction. Its k-mesh is 2×2 shifted for structures and 3×3 shifted for energies, which are extrapolated from a Gaussian smearing of 0.2 eV. Each energy had a search for lower electronic states. rev-vdW-DF2's also tested for a magnet, and the other methods have spin only where it found one. Wavenumbers are with the slab held still, so by the reduced mass the stretch of a bond to one of its atoms is too low, by up to about half where that atom is much the lighter. Reactants and products are each at their lowest found, and apart, from runs that aren't among those timed here. Atoms count as bonded within 1.22 times the sum of their covalent radii plus 0.1 Å, and hollows of different stacking aren't told apart.", "search": "The learned potential PET-MAD began 18 scans and 40 guesses with the bonds half made, and refined the lowest, which it also tried at 24 other places. Another learned potential climbed from 32 copies of the lowest tops. DFT tried 2 of the lowest paths, and a lower one may exist. Moves between sites and conformers are taken to be faster than the step. One calculator jumped between all these structures, which is the likely cause of any warning on its trajectory's energy.", "known_errors": ["Against 15 barriers of small molecules on Ru, Rh, Ir and NiAl, derived from measurements (three are those of functionals that match molecular beams, one of them RPBE), the mean absolute error was 0.41 eV (46% of the mean size) in rev-vdW-DF2, 0.50 (55%) in r²SCAN+rVV10, 0.35 (39%) in optB88-vdW and 0.16 (18%) in RPBE. On average rev-vdW-DF2 put the 7 from the gas 0.56 eV (77%) too low, the 5 splittings on the surface 0.29 eV (31%) too low and the 3 recombinations 0.28 eV (22%) too high. In rev-vdW-DF2, 29 differences between them of over 0.2 eV (0.87 on average) were 58% off, and 86% had the right sign. So rev-vdW-DF2 missed our pass mark (0.2 eV and 25%, with differences under 50% off and 85% right in sign). RPBE met it. Trends between faces are barely tested. No measured case had a halogen, a precursor or a large ligand, or was on Mo or a silicide.", "A random 162 steps were searched again on PET-MAD alone, about three times as hard and from another seed. In rev-vdW-DF2 its top was over 0.1 eV lower (about 14% of a typical barrier) in 24, and that much higher in 11. Only 10 of the lower ones were converged saddles that lead to the products, and those were at most 0.5 eV lower.", "As a test of the program alone, VASP made r²SCAN+rVV10 single points on the same structures for 1099 steps of smaller fragments without spin. Its barriers differed from our DFT code's by a mean 0.004 eV (0.6% of their mean size), and by at most 0.03."], "outcome": "The top is a saddle that was converged on DFT's forces, with a negative curvature along its mode. DFT relaxations from its two sides gave the structures before and after it. Those could stop at 0.05 eV/Å, so either may be a shelf and no true minimum.", "top_above_the_reactants_eV": {"rev-vdW-DF2": 0.33, "r²SCAN+rVV10": 0.24, "optB88-vdW": 0.37, "RPBE": 0.29, "range": "0.13 eV, 42% of their mean size (0.13 eV without RPBE)"}, "reaction_energy_eV": {"rev-vdW-DF2": -0.21, "r²SCAN+rVV10": -0.38, "optB88-vdW": -0.14, "RPBE": -0.26, "range": "0.24 eV, 97% of their mean size (0.24 eV without RPBE)", "signs": "agree"}, "rates": {"about": "By transition-state theory, at kT/h over the highest in free energy of the top and the two sides, with no tunnelling, diffusion or count of equivalent paths. Where two fragments meet, a constant is per site, and is to be multiplied by both coverages. The adsorbate's atoms vibrate harmonically on a rigid slab, with imaginary modes and those under 50 cm⁻¹ raised to that, which understates the entropy of what is loosely bound.", "°C": [200, 300, 400], "forward": {"rev-vdW-DF2_zero_point_change_to_the_top_eV": -0.05, "rev-vdW-DF2_prefactor_over_the_top_at_300_°C_per_s": "4.9e+12", "log10_rate_constant_per_s": {"rev-vdW-DF2": [9.7, 10.3, 10.7], "r²SCAN+rVV10": [10.6, 11.0, 11.3], "optB88-vdW": [9.3, 9.9, 10.3], "RPBE": [10.1, 10.6, 10.9], "range": [1.3, 1.1, 1.0], "range_without_RPBE": [1.3, 1.1, 1.0]}}, "backward": {"rev-vdW-DF2_zero_point_change_to_the_top_eV": -0.02, "rev-vdW-DF2_prefactor_over_the_top_at_300_°C_per_s": "6.4e+12", "log10_rate_constant_per_s": {"rev-vdW-DF2": [7.3, 8.3, 9.0], "r²SCAN+rVV10": [6.3, 7.5, 8.3], "optB88-vdW": [7.6, 8.5, 9.2], "RPBE": [7.1, 8.1, 8.9], "range": [1.3, 1.0, 0.9], "range_without_RPBE": [1.3, 1.0, 0.9]}}}, "in_rev-vdW-DF2": {"apart": {"SiHI2*": "Si to 1 Co and 2 Si", "H*": "H to 1 Co and 1 Si", "SiI2*": "Si to 1 Co and 1 Si"}, "along_the_path": {"before": {"eV_against_the_top_on_the_structures_mesh": -0.3, "parting_Si2–H3_Å": 1.5, "bonded": "I to 1 Si (×2); Si to 1 Co and 2 Si"}, "top": {"eV_against_the_top_on_the_structures_mesh": 0.0, "parting_Si2–H3_Å": 2.29, "bonded": "Si to 1 Co and 2 Si; H to 1 Si"}, "after": {"eV_against_the_top_on_the_structures_mesh": -0.11, "parting_Si2–H3_Å": 3.01, "bonded": "Si to 1 Co and 1 Si; H to 1 Si"}}, "at_the_top": {"bonds_to_the_slab_Å": {"Si2–Co(s)": [2.17], "Si2–Si(s)": [2.64, 2.69], "H3–Si(s)": [1.54]}, "own_bonds_Å": {"I1–Si2": 2.49, "Si2–I4": 2.5}, "bader_charge_e": -0.43, "bader_charges_e": {"I1": -0.39, "Si2": 0.95, "H3": -0.59, "I4": -0.39}, "work_function_eV": {"clean": 5.15, "with_it": 4.9}, "d_band_centre_of_the_bonded_atoms_when_clean_eV": -1.26, "largest_move_of_a_slab_atom_Å": 0.19, "wavenumbers_cm-1": "108i 22 29 37 63 70 117 336 378 412 459 1837", "structure_Å": "I1 0.00 0.00 3.26; Si2 -1.54 1.11 1.64; H3 -3.23 -0.43 1.62; I4 -3.06 2.40 3.13; Co(s) -1.25 0.94 -0.50; Si(s) -3.20 -0.24 0.09; Si(s) -1.19 3.22 0.01"}}, "run_times": ["a search for a fragment's poses with the learned potential PET-MAD (112 atoms): 937 s on 16 vCPUs (AMD EPYC).", "a search for a step's saddles with the learned potential PET-MAD (112 atoms): 1,701 s on 16 vCPUs (AMD EPYC).", "rev-vdW-DF2 search for a saddle and its ends in our DFT code, with the learned potential PET-MAD choosing the steps (112 atoms): 1,524 s on 16 vCPUs (AMD EPYC).", "rev-vdW-DF2 relaxation of a slab in our DFT code (108 atoms): 32 s on 16 vCPUs (AMD EPYC).", "rev-vdW-DF2 single point on a slab in our DFT code, with a search for lower electronic states, 3 runs (108 to 112 atoms): 19 to 275 s each on 16 vCPUs (AMD EPYC).", "r²SCAN+rVV10 single point on a slab in our DFT code, with a search for lower electronic states, 2 runs (108 to 112 atoms): 115 to 229 s each on 16 vCPUs (AMD EPYC).", "optB88-vdW single point on a slab in our DFT code, with a search for lower electronic states, 2 runs (108 to 112 atoms): 45 to 59 s each on 16 vCPUs (AMD EPYC).", "RPBE single point on a slab in our DFT code, with a search for lower electronic states, 2 runs (108 to 112 atoms): 34 to 66 s each on 16 vCPUs (AMD EPYC).", "searches for saddles and their ends with a learned potential, and not DFT (112 atoms): 12 s on one shared H100.", "rev-vdW-DF2 force constants of an adsorbate by finite differences in our DFT code (112 atoms): 447 s on 16 vCPUs (AMD EPYC)."]}